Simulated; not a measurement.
{"formula": "Pd4Cu3Sn", "space_group": "P4/mmm", "property": "Mössbauer parameters", "of": {"nucleus": "119Sn"}, "method": {"name": "r²SCAN", "program": "dft", "known_error": "In our tests its isomer shifts missed 27 measured ones by 0.12 mm/s on average, and its splittings were typically a quarter off, and too large for tin(II)."}, "notes": ["The parameters are for atoms at rest. Velocities are for the γ ray of 23.87 keV. The splitting has the sign of eQVzz, for the excited level's tabulated quadrupole moment Q of −132 mb (Stone, IAEA, INDC(NDS)-0833, 2021).", "The isomer shift is against CaSnO₃ or SnO₂, from the density at the nucleus by a straight line that is fitted to the measured shifts of 27 sites. How well it ranks similar crystals hasn't been tested.", "Spin–orbit coupling is left out, which can move the gradients at and beside Sn. In our tests it moved some heavy elements' by next to nothing, and Bi's in Bi₂Se₃ by over half."], "values": {"sites": {"Sn": {"isomer_shift_mm_per_s": 1.42, "quadrupole_splitting_mm_per_s": -0.2, "Vzz_1e21_V_per_m2": 2.37, "asymmetry": 0, "Vzz_axis": "along c (towards a neighbouring Cu)"}}}, "structure": {"cell": {"a": 4.404, "c": 5.882}, "sites": [["Pd", "4i", 0, 0.5, 0.242], ["Cu", "1a", 0, 0, 0], ["Cu", "1b", 0, 0, 0.5], ["Cu", "1c", 0.5, 0.5, 0], ["Sn", "1d", 0.5, 0.5, 0.5]], "relaxed_in": "r²SCAN", "starting_structure": "a calculated one from the Alexandria database"}, "ground_state": {"method": "r²SCAN", "program": "dft", "energy_above_hull_meV_per_atom": 15, "magnetic_order": "none"}, "notes_on_the_results": {"notes": ["By Löwdin's projections, Sn's valence shell holds 1.35 s and 2.84 p electrons, of which the p orbital along the axis of Vzz holds 0.92 electrons, and the two across it 0.96 each on average. These counts move charge from anions to cations, so they compare only between sites with like neighbours, and to about 0.03 electron. In our tests an imbalance of under 0.2 electron followed the gradient poorly. In a few test crystals an s electron was worth about +3.6 mm/s of shift, and a p electron −0.4.", "The remaining notes are on the crystal's structure and ground state.", "The crystal's relaxation began in space group Pmma with 16 atoms in the primitive cell, and ended within 0.03 Å of the higher symmetry of space group P4/mmm."]}, "run_times": {"this_property": ["r²SCAN single point with electric field gradients (8 atoms, 3,380 k-points): 28 s on 16 vCPUs (Intel Xeon).", "r²SCAN single point with electric field gradients (8 atoms, 1,600 k-points): 30 s on 4 vCPUs (AMD EPYC).", "r²SCAN single point (8 atoms, 768 k-points): 24 s on 4 vCPUs (AMD EPYC).", "Together these used 11 vCPU-minutes."]}}